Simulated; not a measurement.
{"formula": "KCdAcBr6", "space_group": "P-31c", "property": "orbital make-up of the electronic states", "method": {"name": "r²SCAN+rVV10, with Löwdin's projections of the states", "program": "our DFT code", "known_error": "In our tests on 61 crystals, our DFT code and VASP agreed within 0.05 eV on a centre and 1 point on a share nine times in ten, but another choice of orbitals often changes a share by 10 to 60% of itself, and typically moves a centre by 0.1 eV, or by 0.3 for an early metal's d and 0.7 for a metal's p."}, "notes": ["Our DFT code projects the states on free atoms' orbitals, made orthogonal by Löwdin's method, and our own script averages over energy, so counts and shares are approximate.", "A shell's centre is the mean energy of the middle 80% of its filled states, over all its element's atoms, and its marks are the means around their 10% and 90% points. Its count includes its share of the bonds, so a formally empty shell has one too.", "In our tests against measurement (in arXiv:1505.05245 and arXiv:2007.11150), r²SCAN put the d states of Zn and Cd 1.6 to 3.2 eV too high.", "Energies are from the valence-band top, and states are counted down to −12 eV, or −17 for K 3p, Cd 4d, Ac 6d and Br 4p. A shell may have gaps between its marks, so its centre is a mean and needn't be a level. Weight in a distant band can pull a mark far out, and the centre too.", "The shares of the highest filled and the lowest empty state are means over any states that are degenerate with them. Those within 0.3 eV can differ, since a flatter band nearby can outweigh that state.", "The d shell of Ac is wide enough to take in part of the neighbours' states, so its weight in the filled states can be too high.", "The f shell of Ac is empty in the free atom, so its count is mixed in from other states, and its weight in the filled states depends much on the projection.", "These states are calculated without spin–orbit coupling, which would split Br 4p.", "The remaining notes are on the crystal's structure and ground state.", "The gap of a halide in r²SCAN+rVV10 is typically 25 to 35% too narrow, by our tests."], "caution": "Some of these results are doubtful; see the notes after them.", "structure": {"cell": {"a": 7.495, "c": 13.608}, "sites": [["K", "2b", 0, 0, 0], ["Cd", "2c", "1/3", "2/3", 0.25], ["Ac", "2d", "2/3", "1/3", 0.25], ["Br", "12i", 0.0263, 0.375, 0.1288]], "relaxed_in": "r²SCAN+rVV10", "starting_structure": "a calculated one from the Alexandria database"}, "values": {"filled_shells": {"K 3p": {"electrons_per_atom": 6.0, "centre_eV": -11.51, "lower_mark_eV": -11.6, "upper_mark_eV": -11.5}, "Cd 4d": {"electrons_per_atom": 10.0, "centre_eV": -6.69, "lower_mark_eV": -6.8, "upper_mark_eV": -6.6}, "Ac 6d": {"electrons_per_atom": 1.6, "centre_eV": null, "lower_mark_eV": null, "upper_mark_eV": -0.5}, "Ac 5f": {"electrons_per_atom": 0.4, "centre_eV": -0.72, "lower_mark_eV": -2.2, "upper_mark_eV": -0.1}, "Br 4p": {"electrons_per_atom": 5.5, "centre_eV": -0.88, "lower_mark_eV": -2.1, "upper_mark_eV": -0.1}}, "shares_within_0.3_eV_of_the_valence_band_top_percent": {"Br 4p": 95, "Cd 4d": 2, "Ac 5f": 1, "Ac 6d": 1, "the rest": 1}, "shares_within_0.3_eV_of_the_conduction_band_bottom_percent": {"Ac 6d": 15, "Br 4p": 14, "Ac 5f": 1, "the rest": 70}, "shares_of_the_highest_filled_state_percent": {"Br 4p": 97, "Cd 4d": 1, "Ac 5f": 1}, "shares_of_the_lowest_empty_state_percent": {"Br 4p": 10, "Ac 6d": 9, "the rest": 80}}, "ground_state": {"method": "r²SCAN+rVV10", "program": "our DFT code", "energy_above_hull_meV_per_atom": 93, "magnetic_order": "none"}, "notes_on_the_results": {"notes": ["Part of Ac 6d lies far down, among the s bands, which pull its lower mark down to −13.2 eV, and can pull its centre too, which comes out at −3.25 eV, so neither is given as a value.", "The highest energy at which K 3p holds most of the states is −11.48 eV, and the next band begins 4.70 eV above that.", "The rest of the states lies in shells that aren't named, such as most elements' outer s, or in no orbital, as between the atoms. At the conduction-band bottom it is so large that the named shells are a poor description. Most metals' empty p shells aren't projected on, so their neighbours' counts and shares take in part of that weight."]}, "run_times": {"this_property": ["Our DFT code, r²SCAN+rVV10 single point with density of states (18 atoms, 48 k-points, 324-point k-mesh for the density of states): 58 s on 16 vCPUs (Intel Xeon)."]}}